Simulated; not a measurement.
{"formula": "Ta2CSe2", "space_group": "P-3m1", "property": "orbital make-up of the electronic states", "method": {"name": "r²SCAN+rVV10, with Löwdin's projections of the states", "program": "our DFT code", "known_error": "In our tests on 61 crystals, our DFT code and VASP agreed within 0.05 eV on a centre and 1 point on a share nine times in ten, but another choice of orbitals often changes a share by 10 to 60% of itself, and typically moves a centre by 0.1 eV, or by 0.3 for an early metal's d and 0.7 for a metal's p."}, "notes": ["Our DFT code projects the states on free atoms' orbitals, made orthogonal by Löwdin's method, and our own script averages over energy, so counts and shares are approximate.", "A shell's centre is the mean energy of the middle 80% of its filled states, over all its element's atoms, and its marks are the means around their 10% and 90% points. Its count includes its share of the bonds, so a formally empty shell has one too.", "Energies are from the Fermi level, and states are counted down to −17 eV. A shell may have gaps between its marks, so its centre is a mean and needn't be a level. Weight in a distant band can pull a mark far out, and the centre too.", "Densities of states are of both spins, and are converged to about 5%, except beside narrow peaks and in dips. Those at the Fermi level are averaged over about 0.1 eV, so beside a steep edge they take in its tail.", "The rest of the states lies in shells that aren't named, such as most elements' outer s, or in no orbital, as between the atoms. Most metals' empty p shells aren't projected on, so their neighbours' counts and shares take in part of that weight.", "These states are calculated without spin–orbit coupling, which would split Se 4p and Ta 5d."], "values": {"filled_shells": {"Ta 5d": {"electrons_per_atom": 3.8, "centre_eV": null, "lower_mark_eV": null, "upper_mark_eV": -1.1}, "C 2p": {"electrons_per_atom": 3.4, "centre_eV": -5.07, "lower_mark_eV": -6.9, "upper_mark_eV": -2.6}, "Se 4p": {"electrons_per_atom": 4.3, "centre_eV": -3.51, "lower_mark_eV": -5.8, "upper_mark_eV": -1.4}}, "states_at_the_fermi_level_per_eV_per_atom": 0.16, "mean_states_per_eV_per_atom_in_ranges_from_the_fermi_level": {"−1.5 to 0 eV": 0.31, "−0.3 to 0 eV": 0.14, "0 to 0.3 eV": 0.2, "0 to 1.5 eV": 0.27}, "shares_at_the_fermi_level_percent": {"Ta 5d": 63, "Se 4p": 28, "C 2p": 6, "the rest": 3}, "states_at_the_fermi_level_per_eV_per_atom_of_its_element": {"Ta 5d": 0.26, "C 2p": 0.049, "Se 4p": 0.12}}, "structure": {"cell": {"a": 3.32, "c": 9.048}, "sites": [["Ta", "2d", "1/3", "2/3", 0.1269], ["C", "1a", 0, 0, 0], ["Se", "2d", "1/3", "2/3", 0.6772]], "relaxed_in": "r²SCAN+rVV10", "starting_structure": "a calculated one from the Open Quantum Materials Database"}, "ground_state": {"method": "r²SCAN+rVV10", "program": "our DFT code", "energy_above_hull_meV_per_atom": 0, "magnetic_order": "none"}, "notes_on_the_results": {"notes": ["Part of Ta 5d lies far down, among the s bands, which pull its lower mark down to −10.2 eV, and can pull its centre too, which comes out at −4.15 eV, so neither is given as a value.", "Within 1.5 eV of the Fermi level the density of states, per eV and atom and averaged over about 0.1 eV, is highest (0.59) at −1.30 eV. Within 1.5 eV of the Fermi level it is lowest (0.12) at −0.25 eV."]}, "run_times": {"this_property": ["Our DFT code, r²SCAN+rVV10 single point with density of states (5 atoms, 576 k-points, 4,232-point k-mesh for the density of states): 10 s on 16 vCPUs (AMD EPYC)."]}}